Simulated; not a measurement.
{"formula": "CsMgH3", "space_group": "R-3m", "property": "point defect", "of": {"defect": "interstitial Cu"}, "method": {"name": "r²SCAN supercell at one k-point, searched from several starting structures in PBEsol, corrected for its size, and set against HSE06's band edges", "program": "VASP 6.6.1, with our DFT code for the band edges and the permittivity, and pydefect 0.10.1 for the correction", "known_error": "Twenty-nine levels of Ti to Cu, nearly all in tetrahedral semiconductors, were 0.2 eV from measured ones on average, but both in gaps of over 3.5 eV were 0.8 too high; formation energies were 0.5 eV off for Schottky and Frenkel pairs, nearly all in halides, and a like calculation of neutral oxygen vacancies was 0.8 eV off."}, "notes": ["The remaining notes are on the crystal's structure and ground state.", "The measured crystal that matches it was made under high pressure, and may be only metastable at normal pressure.", "The gap in r²SCAN is typically 20 to 30% too narrow, by our tests."], "caution": "Some of these results are doubtful; see the notes after them.", "structure": {"cell": {"a": 6.232, "c": 22.249}, "sites": [["Cs", "3a", 0, 0, 0], ["Cs", "6c", 0, 0, 0.2132], ["Mg", "3b", 0, 0, 0.5], ["Mg", "6c", 0, 0, 0.3791], ["H", "9e", 0.5, 0, 0], ["H", "18h", 0.1362, 0.8638, 0.5591]], "relaxed_in": "r²SCAN", "starting_structure": "a measured one, of the deuterated compound, from the Crystallography Open Database"}, "values": {"host_band_gap_eV": 3.67, "stable_charges": [3, 1, 0], "transition_levels": [{"charges": "+3/+1", "above_valence_band_eV": 0.41, "below_conduction_band_eV": 3.26}, {"charges": "+1/0", "above_valence_band_eV": null, "below_conduction_band_eV": null}], "formation_energy_with_fermi_level_at_valence_band_top_eV": {"+3": -1.6, "+2": -1.05, "+1": -0.77, "0": null, "-1": 6.47}, "formation_energy_with_fermi_level_in_mid_gap_eV": 1.07, "growth_for_these_energies": {"chemical_potentials_from_elements_at_0_K_eV": {"Cu": -0.28}, "in_equilibrium_with": ["elemental Mg", "solid Cs₄Mg₃H₁₀ from the Materials Project", "solid Mg₂Cu from the Materials Project"]}, "unpaired_electrons": {"+3": 0, "+1": 0, "0": null}, "capture_of_a_carrier": {"charge_before": 3, "captures": "electron", "zero_phonon_line_eV": 3.13, "relaxation_energy_eV": 1.63, "mean_phonon_energy_meV": 75, "huang_rhys_factor": null, "classical_barrier_to_nonradiative_capture_eV": 0.35, "emission_peak_if_radiative_eV": 1.5, "emission_width_at_300_K_eV": 0.87}}, "ground_state": {"method": "r²SCAN", "program": "our DFT code", "energy_above_hull_meV_per_atom": 0, "magnetic_order": "none"}, "notes_on_the_results": {"notes": ["Charges from +3 to −1 were calculated, in a supercell of 60 atoms whose images lie 10.3 Å apart. There, at one mean-value k-point, away from Γ, VASP relaxed 16 defect structures with PBEsol, and then, with r²SCAN, the best at each charge that the defect held. A relaxation stops, often at its first step in the second functional, once it is predicted to gain under 4 meV more in the first or 8 meV in the second, and that gain is counted. One that runs out of steps may have up to 50 meV left. The size correction (after Kumagai and Oba) uses a static permittivity of 7.9.", "Aligned by the mean electrostatic potential, HSE06's valence-band top lies 0.41 eV below r²SCAN's, and its conduction-band bottom 0.02 eV above r²SCAN's, whose gap is 3.25 eV with the supercell's settings. Unless it is said below, a deep level stays put while those edges move, so its depth changes by that edge's shift.", "The level (+3/+1) takes more than one electron at once (negative U), and there the charge +2 lies 0.13 eV higher. It isn't known whether the defect can turn negative.", "At a charge of +1, it has 3 H at 1.65 Å. At a charge of 0, with one unpaired electron and 52% of the atoms' spin on one Cu and one Cs, it has 3 H at 1.58 to 1.65 Å, and one Mg atom has moved 0.7 Å away from it. At a charge of +3, it has 4 H at 1.56 to 1.64 Å, and 2 H atoms have moved 1.4 to 1.5 Å towards it.", "By these energies the crystal can't form from H₂ at 1000 K and 1 bar (−0.71 eV for H), so the growth that needs the least of that gas is taken, whether or not it is the best. From its element at 0 K, whatever else that would form, it costs 0.28 eV less.", "At a charge of +3 the defect can capture an electron from the conduction-band bottom, which frees 3.13 eV. The atoms then move, by 4.9 amu^½ Å in mass-weighted distance, and give 1.63 eV to phonons, so the emission peaks at 1.50 eV. Of that relaxation, 0.44 eV is the correction for the cell's size, mostly for the ions' polarisation beyond it. The motion and its forces are only those within the cell. By the forces that set off that motion, the phonons' mean energy is 75 meV, and so the Huang–Rhys factor is 22. That makes the band 0.82 eV wide at half its height in the cold, and 0.87 eV at 300 K. The two states' parabolas cross 0.35 eV up, which is the classical barrier to capture without light. Any error in HSE06's gap passes into these energies. This capture is at the level (+3/+2), 0.55 eV above the valence-band top and 3.13 eV below the conduction-band bottom. That isn't among the levels above, since the state at a charge of +2 misses being stable by 0.13 eV where it comes nearest. In that state, with one unpaired electron and 54% of the atoms' spin on one Cu, it has 4 H at 1.63 to 1.66 Å, and 2 H atoms have moved 0.8 Å towards it. Stiff modes rule the phonons' mean energy, and far softer ones the atoms' motion, so that Huang–Rhys factor can't be trusted. This isn't the light of a transition within Cu's own d or f shells, which wasn't calculated. In our tests in GaN, this method's emission peaks were 0.15 to 0.9 eV too low.", "Where Cu has a partly filled d or f shell, its levels are less sure, since r²SCAN misplaces such a shell. At a charge of −1, besides the usual starting structures, two of the structures began with this Cu in the void that it takes at a charge of +1, and one in another void that was used for the positive charges. No such starting structure gave a lower state that holds its charge.", "With the Fermi level near enough to the valence-band top its energy is below zero, so it would form until it had pushed the Fermi level back.", "The size correction reaches 2.6 eV, so the energy at a charge of +3 is less sure. By this method, the last hole at a charge of +3 is bound hardly more deeply, if at all, than one that traps itself in the perfect crystal, which gains 0.42 eV with its self-interaction avoided. So it may belong or pass to the host, and that charge may not be stable. Each charge's spin was chosen at a k-point that splits degenerate levels, and in PBEsol unless another came close there, so a higher one may be the true one. Only its likeliest places were calculated, so a lower one may have been missed. Only the nearest neighbours are listed, so longer bonds may be left out. HSE06 often makes so wide a gap too narrow, by a few tenths of an eV or, in the widest, by over 2 eV, so levels may lie further from one edge or both than is given, and one just inside the true gap may be missed. The edges' error also passes into the formation energies of charged states, and of those with a shallow or localised carrier.", "Another form of this crystal is 3 meV per atom lower, so this one may be unstable to a distortion that this supercell can't hold.", "At some charges this defect may be lower with a carrier that traps itself beside it, since such a trap wasn't sought at every charge. So the values that this is likeliest to change aren't given, and the others are for the structures that were found."]}, "run_times": {"this_property": ["Our DFT code, r²SCAN single point (15 atoms, 49 k-points): 6 s on 4 vCPUs (Intel Xeon).", "Our DFT code, HSE06 single point with band energies (15 atoms, 25 k-points, bands at 2 k-points): 21 s on 16 vCPUs (AMD EPYC).", "Our DFT code, r²SCAN single point with band energies (15 atoms, 108 k-points, bands at 4 k-points): 10 s on 4 vCPUs (Intel Xeon).", "Our DFT code, r²SCAN DFPT Γ-point phonons, permittivity and Born charges with their ground state (15 atoms, 49 k-points, further k-points of its own for the field's response): 17 s on 16 vCPUs (AMD EPYC).", "pydefect, finite-size charge corrections, 20 runs: 2 to 4 s each on 4 vCPUs, summing to 50 s.", "Its runs, timed or not, include those on the perfect crystal, and any on an element, but not those behind its hull of competing phases."]}}